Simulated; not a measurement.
{"formula": "Mg2NiRhP2", "space_group": "Ibam", "property": "Bader charges", "method": {"name": "r²SCAN, with Bader's analysis of the density", "program": "our DFT code", "known_error": "In our tests on over 100 crystals, our DFT code's and VASP's mean charges of an element differed by 0.01 e in the median, and by about 0.3 e at most, in perchlorates, where our DFT code's match a calculation with all the electrons."}, "notes": ["A Bader charge is not an oxidation state: in a salt it's usually smaller, and in an alloy it also counts how the atoms share the space.", "Our own script averages the atoms' charges, and gives any maximum of the density on a bond between two like atoms of a non-metal or metalloid to those atoms.", "Electrons between the atoms, as in an electride, count as an atom's unless the density has a maximum there."], "caution": "The crystal's structure or ground state is in some doubt; see the notes after the results.", "values": {"mean_charges_e": {"Mg": 1.63, "Ni": -0.05, "Rh": -0.61, "P": -1.31}, "mean_basin_volumes_Å3": {"Mg": 5.8, "Ni": 11.9, "Rh": 17.4, "P": 23.9}}, "structure": {"cell": {"a": 5.433, "b": 11.89, "c": 5.502}, "sites": [["Mg", "8j", 0.2467, 0.3342, 0], ["Ni", "4a", 0, 0, 0.25], ["Rh", "4b", 0.5, 0, 0.25], ["P", "8j", 0.2308, 0.1164, 0]], "relaxed_in": "r²SCAN", "starting_structure": "a calculated one from the Alexandria database"}, "ground_state": {"method": "r²SCAN", "program": "our DFT code", "energy_above_hull_meV_per_atom": 99, "magnetic_order": "antiferromagnetic", "kind_of_order_is_decided_in_this_method": false}, "notes_on_the_results": {"notes": ["The remaining notes are on the crystal's structure and ground state.", "The magnetic order is undecided, since the lowest states are too close to rank with confidence. DFT often gives a metal weak moments that the real one lacks, so this one's may not be real."]}, "run_times": {"this_property": ["Our DFT code, r²SCAN single point with Bader charges (24 atoms, 294 k-points, spin-polarised): 2.4 min on 16 vCPUs (Intel Xeon)."]}}